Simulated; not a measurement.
{"formula": "LiBa2N", "space_group": "P4_2/nmc", "property": "Bader charges", "method": {"name": "r²SCAN+rVV10, with Bader's analysis of the density", "program": "our DFT code", "known_error": "In our tests on over 100 crystals, our DFT code's and VASP's mean charges of an element differed by 0.01 e in the median, and by about 0.3 e at most, in perchlorates, where our DFT code's match a calculation with all the electrons."}, "notes": ["Sites are numbered by element in the order of the structure's list, and are given only where an element's atoms differ by 0.05 e or more.", "A Bader charge is not an oxidation state: in a salt it's usually smaller, and in an alloy it also counts how the atoms share the space.", "Our own script averages the atoms' charges, and gives any maximum of the density on a bond between two like atoms of a non-metal or metalloid to those atoms.", "The remaining notes are on the crystal's structure and ground state.", "r²SCAN+rVV10 can give a metal moments that are too large, or that the real one lacks, and can choose the wrong order."], "caution": "Some of these results are doubtful; see the notes after them.", "values": {"mean_charges_e": null}, "structure": {"origin_choice": 2, "cell": {"a": 8.051, "c": 15.969}, "sites": [["Li", "8g", 0.25, 0.5226, 0.0362], ["Ba", "8g", 0.25, 0.028, 0.641], ["Ba", "8g", 0.25, 0.5164, 0.3346], ["N", "8g", 0.25, 0.0022, 0.1615]], "relaxed_in": "r²SCAN+rVV10", "starting_structure": "a calculated one from the Materials Project"}, "ground_state": {"method": "r²SCAN+rVV10", "program": "our DFT code", "energy_above_hull_meV_per_atom": 37, "magnetic_order": "ferromagnetic", "kind_of_order_is_decided_in_this_method": false}, "notes_on_the_results": {"notes": ["A run for this analysis departs from the ground state's: a moment differs by 0.15 μB. So one of the two isn't converged, or they are in different states. For that reason its figures, which follow, don't count as the crystal's values.", "Bader charges, in e, as each element's mean: Li +0.02, Ba +0.98 and N −1.96.", "Where an element's atoms differ, their charges by site are: Ba1 +0.83 and Ba2 +1.12.", "The atoms' regions have mean volumes, in Å³, of: Li 27.8, Ba 39.2 and N 23.0.", "The remaining notes are on the crystal's structure and ground state.", "The magnetic order is undecided, since a rougher run with opposed spins, which are slight within the atomic spheres, ended near or below parallel spins and wasn't followed up."]}, "run_times": {"this_property": ["Our DFT code, r²SCAN+rVV10 single point with Bader charges (32 atoms, 100 k-points, spin-polarised): 4.3 min on 16 vCPUs (AMD EPYC)."]}}